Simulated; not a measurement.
{"material": "amorphous SiO₂/largely crystalline HfO₂ with an oxide layer of Ag", "family": "dipole layers between amorphous silica and largely crystalline hafnia", "design": {"dopant": "Ag", "codopant": null, "share": 50}, "added_cations_1e14_per_cm2": {"Ag": 7.26}, "method": "Learned potentials made this structure. NEP89 quenched the two films, and PET-MAD relaxed them, and then, with every mass set to 25 u, melted the middle of the stack at 5000 K, held it at 3200 K for 4.5 ps, cooled it to 1400 K in 9 ps and then to 100 K, and relaxed it. r²SCAN at 500 eV (PAW, Γ point, dipole correction) then relaxed it for up to 12 steps, towards 0.12 eV/Å. Atoms tagged 0 stayed where the potentials put them, and those tagged 2 moved as one body. The undoped stacks' and crystalline oxides' values were calculated beforehand in the DFT code, with the same PAW files. A threshold shift is the vacuum step of a blank, which is the same stack with a layer of HfO₂, less this stack's.", "check_against_measurements": "This method missed its check: for six elements, differences between mean shifts were 0.32 V off, where 0.25 was allowed and predicting no change gives 0.44. That supports a large change's direction, and not its size. The other quantities are unchecked. No measured shift was compared for Ag.", "limits": "There is no silicon channel, gate metal or fixed charge, and the layer was put at the interface by hand. The potentials have no explicit long-range electrostatics. PET-MAD's energies favour large dipoles more than r²SCAN's do, so it probably exaggerates differences between layers. The slab's free faces can set its gap. The melt's height is fixed by an assumed volume for each oxide, which the added thickness mostly repeats.", "note": "This is one small glass. Its step scatters from glass to glass by 0.6 to 1.2 V, depending on the layer, so only the mean of many is a prediction. A state's shares are as the DFT code divides it among the atoms, and another division would give other shares.", "zero_of_the_shifts": "The blank only adds HfO₂ to HfO₂, which should shift nothing, yet its vacuum step lies 0.26 ± 0.05 V from that of the stack with no layer, for an unknown cause. So the zero of these shifts is unsure by about that much, and those from the blank were mostly more negative than the measured ones.", "threshold_shift_of_all_cells_V": {"mean": -0.943, "standard_error": 0.082, "cells": 121, "mean_from_the_stack_with_no_layer": -0.669}, "r2SCAN": {"vacuum_step_hafnia_less_silica_eV": -0.253, "slab_gap_eV": 1.996, "highest_filled_state_shares": {"O": 0.43, "Si": 0.02, "Hf": 0.01, "Ag": 0.54}, "lowest_empty_state_shares": {"O": 0.41, "Si": 0.04, "Hf": 0.05, "Ag": 0.5}, "threshold_shift_V": -0.977, "largest_force_left_eV_per_angstrom": 0.083, "dopants": {"Ag": {"effective_coordination_number": 2.41, "oxygen_bond_angstrom": 2.203, "share_of_its_oxygens_on_Si": 0.57, "share_of_its_oxygens_on_Hf": 0.57}}, "Si_O_Si_bridges": 42, "oxygens_on_one_Si": 11, "O_O_bonds": 0}, "structure_from_the_learned_potentials": {"cell_angstrom": [10.5, 10.5, 29.0], "elements": "O Si O O Si Si O O O O O Si O Si O Si O O Si O O O O Si Si O Si O Si O Si O O O Si Si O O Si O O O Si O Si O Si Si Si O O O Si Si O O O Si O O O O O O O Si O O O O O O O O O Hf Hf O O O O O O O O Hf O O O O O O O Hf O O O O O O Hf Hf O O O O Hf O Hf Hf O O O Hf Hf O O O O Hf O O O Hf O Hf O O O Hf Hf Hf O Hf O Hf O Hf Hf Hf Hf O O Hf Ag Ag O O Ag O Ag Ag Ag Ag O Ag", "tags": "100000110010011000101101101111001010101110010001001100001110001000001010212211122222122112221212211112211111122111121221112122222222221111221111111111111111", "positions_angstrom": [[8.387, 9.421, 9.895], [5.124, 1.172, 6.486], [5.323, 3.706, 8.824], [8.865, 1.651, 6.188], [7.66, 2.62, 6.707], [10.136, 1.412, 7.159], [9.776, 0.519, 13.369], [1.72, 9.753, 10.754], [8.237, 4.099, 6.455], [4.528, 6.225, 8.83], [10.015, 7.857, 13.707], [8.641, 9.618, 8.315], [7.549, 8.554, 5.464], [3.92, 2.378, 13.512], [2.857, 2.91, 12.403], [0.167, 6.698, 8.85], [8.772, 8.165, 7.613], [3.753, 8.69, 9.291], [2.545, 9.691, 9.488], [9.89, 0.076, 8.037], [7.498, 1.722, 12.71], [4.896, 1.274, 12.838], [0.75, 8.021, 8.053], [8.725, 7.089, 13.146], [1.52, 8.602, 17.946], [2.434, 0.303, 8.349], [7.228, 8.824, 10.888], [7.907, 7.921, 12.002], [2.222, 3.739, 11.178], [3.344, 4.409, 10.246], [5.025, 7.752, 8.874], [9.002, 6.321, 5.645], [6.044, 1.862, 10.548], [10.246, 2.674, 8.187], [9.151, 1.826, 12.675], [6.013, 2.256, 9.02], [9.494, 3.133, 13.59], [3.163, 4.462, 7.426], [10.275, 2.811, 9.886], [1.232, 4.898, 11.798], [6.416, 10.02, 11.608], [3.552, 1.296, 6.105], [1.809, 5.321, 7.124], [2.982, 8.556, 19.952], [9.44, 5.14, 6.673], [1.423, 5.681, 8.677], [2.34, 0.419, 6.74], [10.271, 5.418, 11.264], [8.935, 7.883, 6.005], [7.305, 10.165, 7.591], [1.363, 2.741, 10.235], [8.275, 8.559, 19.636], [4.047, 4.688, 8.818], [1.264, 8.144, 6.504], [5.156, 1.198, 8.123], [0.493, 4.634, 6.404], [6.169, 7.971, 9.986], [6.24, 1.085, 11.954], [9.536, 1.88, 11.021], [9.471, 5.82, 8.151], [0.996, 1.225, 6.334], [10.416, 8.448, 5.601], [9.228, 5.696, 12.422], [2.024, 6.709, 6.258], [6.22, 2.295, 5.995], [6.49, 9.203, 6.543], [7.465, 2.416, 8.312], [5.609, 8.139, 7.398], [10.409, 6.848, 10.422], [2.268, 9.375, 6.217], [9.726, 4.295, 10.238], [5.518, 10.246, 5.808], [4.429, 5.045, 23.486], [5.288, 10.242, 17.949], [6.913, 10.294, 21.719], [8.388, 3.294, 23.105], [9.33, 6.741, 19.27], [10.289, 0.487, 17.574], [7.706, 6.632, 14.312], [1.664, 3.291, 21.72], [4.431, 8.543, 23.483], [6.91, 3.295, 21.723], [9.636, 3.303, 21.518], [4.432, 1.544, 23.483], [3.188, 1.893, 14.899], [5.798, 5.045, 22.013], [4.389, 10.296, 21.526], [7.658, 3.304, 17.679], [5.483, 4.863, 19.714], [1.664, 6.791, 21.722], [1.989, 1.539, 23.533], [9.683, 1.546, 23.472], [7.766, 10.282, 17.803], [0.55, 5.042, 22.005], [8.192, 1.592, 19.569], [7.243, 8.545, 23.534], [1.988, 5.039, 23.535], [0.229, 1.49, 19.902], [2.611, 3.13, 17.732], [5.017, 2.673, 17.639], [1.359, 1.552, 18.279], [0.553, 8.54, 22.002], [4.385, 6.796, 21.527], [0.247, 5.103, 19.856], [5.53, 8.642, 19.975], [8.167, 5.074, 19.521], [6.613, 1.468, 18.226], [10.268, 6.138, 17.574], [1.409, 5.014, 17.984], [0.554, 1.54, 22.002], [7.244, 1.543, 23.533], [5.516, 1.588, 19.902], [1.195, 8.757, 16.359], [9.302, 10.345, 19.235], [4.049, 3.201, 19.398], [1.989, 8.542, 23.533], [2.922, 1.527, 19.694], [6.912, 6.794, 21.723], [1.666, 10.292, 21.717], [3.886, 3.672, 16.088], [7.738, 6.899, 17.803], [0.128, 3.297, 17.936], [9.682, 5.046, 23.479], [9.232, 3.374, 19.384], [9.684, 8.543, 23.474], [8.389, 6.792, 23.106], [4.384, 3.3, 21.528], [9.636, 6.795, 21.518], [7.242, 5.044, 23.536], [3.134, 3.29, 23.112], [8.39, 10.293, 23.103], [5.801, 1.544, 22.012], [9.639, 10.295, 21.518], [3.136, 10.29, 23.109], [0.258, 8.596, 19.076], [6.541, 5.238, 18.03], [2.303, 10.106, 18.144], [3.863, 6.861, 19.466], [3.136, 6.79, 23.112], [5.802, 8.545, 22.011], [3.958, 10.224, 19.495], [2.228, 4.912, 15.986], [2.236, 7.09, 18.085], [6.643, 8.596, 18.347], [9.912, 0.463, 15.478], [0.668, 4.099, 14.6], [2.95, 4.996, 19.383], [4.722, 3.636, 14.156], [2.196, 0.02, 15.5], [5.254, 7.018, 18.055], [9.039, 6.106, 15.863], [8.558, 3.21, 15.622], [1.077, 6.915, 15.057], [0.413, 9.339, 12.385], [5.348, 4.92, 16.461], [6.452, 4.944, 14.145]]}, "structure_after_r2SCAN": {"cell_angstrom": [10.5, 10.5, 29.0], "elements": "O Si O O Si Si O O O O O Si O Si O Si O O Si O O O O Si Si O Si O Si O Si O O O Si Si O O Si O O O Si O Si O Si Si Si O O O Si Si O O O Si O O O O O O O Si O O O O O O O O O Hf Hf O O O O O O O O Hf O O O O O O O Hf O O O O O O Hf Hf O O O O Hf O Hf Hf O O O Hf Hf O O O O Hf O O O Hf O Hf O O O Hf Hf Hf O Hf O Hf O Hf Hf Hf Hf O O Hf Ag Ag O O Ag O Ag Ag Ag Ag O Ag", "tags": "100000110010011000101101101111001010101110010001001100001110001000001010212211122222122112221212211112211111122111121221112122222222221111221111111111111111", "positions_angstrom": [[8.4, 9.428, 9.884], [5.124, 1.172, 6.486], [5.323, 3.706, 8.824], [8.865, 1.651, 6.188], [7.66, 2.62, 6.707], [10.136, 1.412, 7.159], [9.722, 0.37, 13.138], [1.945, 9.95, 10.895], [8.237, 4.099, 6.455], [4.528, 6.225, 8.83], [9.974, 7.902, 13.681], [8.641, 9.618, 8.315], [7.549, 8.554, 5.464], [3.924, 2.314, 13.389], [2.854, 2.806, 12.28], [0.167, 6.698, 8.85], [8.772, 8.165, 7.613], [3.753, 8.69, 9.291], [2.657, 9.795, 9.564], [9.89, 0.076, 8.037], [7.499, 1.708, 12.661], [4.886, 1.168, 12.78], [0.75, 8.021, 8.053], [8.727, 7.094, 13.101], [1.511, 8.657, 17.672], [2.434, 0.303, 8.349], [7.248, 8.802, 10.858], [7.926, 7.849, 11.907], [2.208, 3.707, 11.129], [3.337, 4.399, 10.226], [5.025, 7.752, 8.874], [9.002, 6.321, 5.645], [6.028, 1.825, 10.529], [10.246, 2.674, 8.187], [9.158, 1.731, 12.536], [6.013, 2.256, 9.02], [9.61, 3.045, 13.37], [3.163, 4.462, 7.426], [10.25, 2.803, 9.86], [1.253, 4.88, 11.761], [6.434, 9.98, 11.585], [3.552, 1.296, 6.105], [1.809, 5.321, 7.124], [2.978, 8.626, 19.68], [9.44, 5.14, 6.673], [1.423, 5.681, 8.677], [2.34, 0.419, 6.74], [10.284, 5.401, 11.259], [8.935, 7.883, 6.005], [7.305, 10.165, 7.591], [1.336, 2.732, 10.19], [8.262, 8.633, 19.355], [4.047, 4.688, 8.818], [1.264, 8.144, 6.504], [5.156, 1.198, 8.123], [0.493, 4.634, 6.404], [6.185, 7.967, 9.953], [6.252, 1.039, 11.928], [9.466, 1.809, 10.872], [9.471, 5.82, 8.151], [0.996, 1.225, 6.334], [10.416, 8.448, 5.601], [9.276, 5.689, 12.437], [2.024, 6.709, 6.258], [6.22, 2.295, 5.995], [6.49, 9.203, 6.543], [7.465, 2.416, 8.312], [5.609, 8.139, 7.398], [10.419, 6.834, 10.419], [2.268, 9.375, 6.217], [9.715, 4.285, 10.239], [5.518, 10.246, 5.808], [4.425, 5.11, 23.185], [5.292, 10.31, 17.656], [6.909, 10.359, 21.417], [8.384, 3.359, 22.804], [9.33, 6.82, 18.988], [10.311, 0.531, 17.306], [7.652, 6.639, 14.208], [1.659, 3.356, 21.418], [4.427, 8.608, 23.182], [6.906, 3.36, 21.422], [9.632, 3.368, 21.217], [4.427, 1.609, 23.182], [3.184, 1.886, 14.772], [5.794, 5.11, 21.712], [4.384, 10.361, 21.225], [7.658, 3.361, 17.407], [5.494, 4.924, 19.43], [1.659, 6.856, 21.421], [1.985, 1.604, 23.232], [9.679, 1.611, 23.17], [7.781, 10.352, 17.506], [0.546, 5.106, 21.704], [8.186, 1.651, 19.282], [7.239, 8.61, 23.233], [1.984, 5.104, 23.234], [0.223, 1.561, 19.604], [2.613, 3.221, 17.485], [5.013, 2.713, 17.351], [1.367, 1.616, 17.993], [0.549, 8.605, 21.701], [4.381, 6.861, 21.226], [0.248, 5.152, 19.57], [5.519, 8.701, 19.668], [8.178, 5.143, 19.217], [6.618, 1.528, 17.937], [10.316, 6.227, 17.323], [1.426, 5.08, 17.746], [0.549, 1.605, 21.701], [7.24, 1.608, 23.232], [5.514, 1.655, 19.607], [1.142, 8.776, 16.095], [9.3, 10.411, 18.952], [4.055, 3.265, 19.12], [1.985, 8.607, 23.232], [2.919, 1.586, 19.399], [6.908, 6.859, 21.422], [1.662, 10.357, 21.416], [3.904, 3.727, 15.855], [7.764, 6.978, 17.516], [0.123, 3.356, 17.636], [9.678, 5.111, 23.178], [9.23, 3.431, 19.088], [9.679, 8.608, 23.173], [8.385, 6.857, 22.805], [4.379, 3.364, 21.227], [9.632, 6.86, 21.216], [7.237, 5.109, 23.235], [3.13, 3.355, 22.811], [8.386, 10.358, 22.802], [5.796, 1.608, 21.71], [9.635, 10.36, 21.216], [3.132, 10.355, 22.808], [0.268, 8.651, 18.821], [6.556, 5.331, 17.758], [2.31, 10.154, 17.847], [3.876, 6.944, 19.178], [3.131, 6.855, 22.811], [5.797, 8.61, 21.71], [3.955, 10.286, 19.197], [2.243, 4.976, 15.727], [2.266, 7.163, 17.804], [6.652, 8.668, 18.05], [9.891, 0.315, 15.233], [0.694, 4.049, 14.452], [2.967, 5.075, 19.129], [4.748, 3.594, 13.934], [2.181, -0.023, 15.196], [5.276, 7.078, 17.766], [9.084, 6.011, 15.647], [8.619, 3.165, 15.39], [1.167, 6.883, 14.819], [0.719, 9.181, 12.481], [5.357, 4.978, 16.198], [6.529, 4.856, 13.969]]}, "run_times": ["melt and quench of 2 cells with the learned potential PET-MAD, 64 runs (156 atoms): 2,082 to 5,046 s each on 4 vCPUs (AMD EPYC, Intel Xeon).", "r²SCAN relaxation, 124 runs (156 atoms): 103 to 966 s each on 16 vCPUs (AMD EPYC, Intel Xeon).", "HSE06 single point, 4 runs (156 atoms): 426 to 676 s each on 16 vCPUs (AMD EPYC, Intel Xeon)."]}